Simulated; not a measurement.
{"fragment": "Ir(CH2CHCH)", "formula": "IrC3H4", "covered_by": "Al(CH3)*, 6 in the cell, or 5.9 a nm²", "face": "IrAl(110)", "about": "Part of a network of reactions for the thermal atomic layer deposition of IrAl on itself. The slab was cut from the crystal at rev-vdW-DF2's lattice (a = 3.006 Å), and is 6.5 Å thick, with its lowest 50% of atoms held and Al and Ir outermost. In rev-vdW-DF2 it had the lowest surface energy, by only 1 to 3%, of 8 endings of 5 low-index faces that aren't polar, each in its smallest cell, at chemical potentials midway between those of the film's equilibria with its two neighbouring solids. In rev-vdW-DF2's tests of this slab with Cl, CO and an adatom, a finer k-mesh than the energies' moved an energy of adsorption by up to 0.04 eV (2.2%), a wider cell (where the site was the same) by 0.02 eV (1.0%), and more held layers by 0.08 eV (4.1%), where the percentages are of those energies' mean size.", "method": "Plane-wave PAW DFT in our DFT code. rev-vdW-DF2 made the structures and vibrations, from starts that learned potentials proposed, and r²SCAN+rVV10, optB88-vdW and RPBE are single points on those structures. optB88-vdW is close kin to rev-vdW-DF2, so their agreement shows little. RPBE has no dispersion, so it binds large fragments too weakly, to the slab and to each other. A star marks what is adsorbed. Energies are electronic, with no zero-point energy unless they say so. PET-MAD ran with D3 dispersion. The slab is Al32Ir32, with its lowest 32 atoms held, in a cell of 1.02 nm² by 25 Å, with a dipole correction. Its k-mesh is 2×2 shifted for structures and 3×3 for energies, which are extrapolated from a Gaussian smearing of 0.2 eV. Each energy had a search for lower electronic states. rev-vdW-DF2's also tested for a magnet, and the other methods have spin only where it found one. In a bond or a structure the slab's atoms are marked (s) and the layer's (l), and z is from the slab's highest atom under the layer alone. Atoms count as bonded within 1.22 times the sum of their covalent radii plus 0.1 Å, and hollows of different stacking aren't told apart. Wavenumbers are with the slab held still, so by the reduced mass the stretch of a bond to one of its atoms is too low, by up to about half where that atom is much the lighter. The layer is held still too, so the stretch of a heavy atom's bond to one of its light atoms can be several times too low. The layer's copies are spectators, and whatever the equation names is added to them. Every structure has that same count, which stay whole on the slab but are arranged anew, and its energy is taken against the layer alone, as its own search arranged it, which needn't be the lowest way. What is added can squeeze the spectators into the rest of a small cell, which can cost more than on a wide face at this coverage. Only a metal atom that is added, bare or in a complex, may bond to spectators, and not if one of its ligands is their like. Any other bond to one counts as another species, and so as another step. Whether such a layer would form, or last at a process's temperature, isn't tested here.", "the_layer_alone_in_rev-vdW-DF2": {"copies_by_their_bonds": {"Al to 2 Al and 2 Ir": 6}}, "known_errors": ["Against 9 binding energies of H, O and small molecules on Ru, Rh and Ir, derived from measurements, the mean absolute error was 0.33 eV (29% of the mean size) in rev-vdW-DF2, 0.49 (43%) in r²SCAN+rVV10, 0.33 (29%) in optB88-vdW and 0.29 (25%) in RPBE. In rev-vdW-DF2, all of them were too strong. RPBE's error is mostly that of NH₃ and two alkanes, which it binds too weakly or not at all. In rev-vdW-DF2, 7 differences between them of over 0.2 eV (0.61 on average) were 25% off, and 100% had the right sign. So rev-vdW-DF2 missed our pass mark (0.2 eV and 25%, with differences under 50% off and 85% right in sign). Trends between faces are barely tested. No measured case had a halogen, a precursor or a large ligand, or was on Mo or a compound.", "In all 26 whole reactions that were checked against tabulated enthalpies (of metal halides, carbonyls and RuO₄), all four methods put the way from the gaseous precursor to the film too far uphill, by a mean 1.6 to 1.9 eV a molecule (47% to 57% of the mean size). Their spread doesn't show this error, and how it's shared among the steps is unknown.", "That check is of clean faces. Among spectators only two values were checked, water's binding among O on Ru and CO's barrier to burning among O on Rh (with 0.44 of a layer, against the measured 0.5), and the mean absolute error was 0.18 eV (20% of the mean size) in rev-vdW-DF2, 0.33 (37%) in r²SCAN+rVV10, 0.18 (21%) in optB88-vdW and 0.27 (30%) in RPBE. These are too few for a pass.", "A lower arrangement may exist. A fragment that is no step's reactant has seldom had such a start.", "Of 161 random states and tops on covered faces, a search twice as long from another seed found one lower by over 0.1 eV for 29 (18%), by 1.12 eV at most, and only a higher one for 25. It found one for 1 of the 2 that had none.", "In 14 random cases with no spin in the narrower cells, VASP's r²SCAN+rVV10 gave the saddles' heights over their two ends within 0.008 eV of this program's on average (1.0% of their mean size), and 0.04 eV at worst."], "search": "The learned potential PET-MAD relaxed 72 starts, and then 32 changes to the lowest. One more had DFT's state on the clean face, held while the spectators settled. Some were set aside, as it bonded to a spectator (22 starts); a spectator broke up (4 starts); a spectator rose out of contact with the slab (2 starts). Another learned potential relaxed the lowest again. DFT relaxed 6 of the proposed structures.", "reaction": "Ir(solid) + 3 CH4(g) → Ir(CH2CHCH)* + 4 H2(g)", "its_energy_eV": {"covered": {"rev-vdW-DF2": 2.96, "r²SCAN+rVV10": 3.08, "optB88-vdW": 2.93, "RPBE": 4.42, "range": "1.49 eV, 45% of their mean size (0.15 eV without RPBE)", "signs": "agree"}, "clean": {"rev-vdW-DF2": 3.58, "r²SCAN+rVV10": 3.84, "optB88-vdW": 3.54, "RPBE": 4.32}}, "rise_from_the_clean_face_eV": {"rev-vdW-DF2": -0.62, "r²SCAN+rVV10": -0.77, "optB88-vdW": -0.62, "RPBE": 0.1, "range": "0.87 eV, 165% of their mean size (0.15 eV without RPBE)", "signs": "differ, but only by RPBE's"}, "in_rev-vdW-DF2": {"bonded": "Ir to 2 Al and 2 Ir; C to 1 Ir; Ir to a spectator's Al (×2)", "bonded_on_the_clean_face": "Ir to 2 Al and 2 Ir; C to 1 Ir", "bonds_to_the_slab_Å": {"Ir1–Al(s)": [2.44, 2.53], "Ir1–Ir(s)": [2.82, 2.84], "C2–Ir(s)": [2.05]}, "own_bonds_Å": {"Ir1–C2": 2.2, "C2–H3": 1.1, "Ir1–C4": 2.15, "C2–C4": 1.44, "C4–H5": 1.09, "Ir1–C6": 2.21, "C4–C6": 1.43, "C6–H7": 1.09, "C6–H8": 1.09}, "bader_charge_e": -1.93, "bader_charges_e": {"Ir1": -1.59, "C2": -0.26, "H3": 0.03, "C4": -0.09, "H5": 0.04, "C6": -0.12, "H7": 0.04, "H8": 0.03}, "work_function_eV": {"the_layer_alone": 4.0, "with_it": 3.99}, "wavenumbers_cm-1": "103 126 141 159 215 234 359 442 510 614 725 829 891 909 940 1120 1165 1188 1355 1430 2992 3013 3057 3099", "to_the_nearest_spectators_Å": ["Ir1–Al(l) 2.50", "Ir1–Al(l) 2.51", "H5–Al(l) 2.79"], "structure_Å": "Ir1 0.00 0.00 1.76; C2 -1.55 1.55 2.00; H3 -1.08 2.45 2.41; C4 -1.75 0.47 2.93; H5 -2.52 -0.28 2.73; C6 -0.70 0.18 3.86; H7 -0.10 1.00 4.27; H8 -0.78 -0.70 4.49; Al(s) 0.95 1.46 -0.08; Al(s) -0.95 -1.22 -0.12; Ir(s) -1.69 1.37 -0.04; Ir(s) 1.81 -1.13 -0.10; Al(l) 2.48 0.19 2.02; Al(l) 0.93 -2.32 1.99; Al(l) -4.27 -2.27 1.86"}, "doubts": ["Some of these results are doubtful; see the notes after them."], "notes_on_the_results": {"doubts": ["In rev-vdW-DF2 1 of 6 starts of Ir(CH2CHCH)* didn't stay as they were. The lowest of those bonded to a spectator, or changed or pushed off one, 0.46 eV above the given state."]}, "run_times": ["a search for a fragment's layers with the learned potential PET-MAD (124 atoms): 3,212 s on 16 vCPUs (AMD EPYC).", "anneals by molecular dynamics, and relaxations with a learned potential, and not DFT (94 atoms): 96 s on one shared H100.", "relaxations with a learned potential, and not DFT, 2 runs (94 to 102 atoms): 1 to 3 s each on one shared H100.", "rev-vdW-DF2 relaxation of a slab in our DFT code, 11 runs (94 to 102 atoms): 83 to 557 s each on 16 vCPUs (AMD EPYC, Intel Xeon).", "rev-vdW-DF2 single point on a slab in our DFT code, with a search for lower electronic states, 4 runs (94 to 102 atoms): 33 to 448 s each on 16 vCPUs (AMD EPYC, Intel Xeon).", "a search for a fragment's poses with the learned potential PET-MAD (72 atoms): 638 s on 16 vCPUs (Intel Xeon).", "a search for a fragment's poses among spectators with the learned potential PET-MAD (102 atoms): 498 s on 16 vCPUs (AMD EPYC).", "a search for spectators' places around a held fragment with the learned potential PET-MAD (102 atoms): 239 s on 16 vCPUs (Intel Xeon).", "r²SCAN+rVV10 single point on a slab in our DFT code, with a search for lower electronic states, 2 runs (94 to 102 atoms): 99 to 151 s each on 16 vCPUs (AMD EPYC).", "optB88-vdW single point on a slab in our DFT code, with a search for lower electronic states, 2 runs (94 to 102 atoms): 57 to 104 s each on 16 vCPUs (AMD EPYC, Intel Xeon).", "RPBE single point on a slab in our DFT code, with a search for lower electronic states, 2 runs (94 to 102 atoms): 27 to 42 s each on 16 vCPUs (AMD EPYC).", "rev-vdW-DF2 force constants of an adsorbate by finite differences in our DFT code, 2 runs (102 atoms): 352 to 679 s each on 16 vCPUs (AMD EPYC, Intel Xeon)."]}